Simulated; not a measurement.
{"formula": "KAsF6", "space_group": "R-3m", "property": "surface energy and band edges", "of": {"face": "(1 1 -2 0)", "termination": "2 F, with KAsF2 at 1.22 Å beneath it as cut"}, "method": {"name": "r²SCAN on a slab, with HSE06 for the band edges that are marked so", "program": "dft", "known_error": "In our tests on ten faces, ionisation energies were on average 0.4 eV off in HSE06 and 0.8 in r²SCAN, and up to 1.1 and 1.7 too low (MgO), and seven faces' affinities 0.3 and 0.4 eV off on average, and up to 0.9 and 1.2; the surface energy is untested."}, "notes": ["The cut breaks 13.1 K–F (2.85 Å) bonds per nm², for the two new faces together.", "The slab is bare and stoichiometric. A learned potential (PET-OMat) chose its cut and starting positions, from which r²SCAN relaxed it, with its middle held. A reconstruction may have been missed.", "The remaining notes are on the crystal's structure and ground state.", "A measured crystal that otherwise matches it is reported with a distortion to a lower symmetry, which the calculated one lacks.", "The gap of a halide in r²SCAN is typically 25 to 35% too narrow, by our tests."], "caution": "Some of these results are doubtful; see the notes after them.", "structure": {"cell": {"a": 7.376, "c": 7.153}, "sites": [["K", "3a", 0, 0, 0], ["As", "3b", 0, 0, 0.5], ["F", "18h", 0.1104, 0.8896, 0.6424]], "relaxed_in": "r²SCAN", "starting_structure": "a calculated one from the Materials Project", "slab": {"atoms": 40, "thickness_A": 18.4, "surface_cell": {"a": 4.88, "b": 6.39, "gamma": 102.5}}}, "values": {"surface_energy_J_per_m2": 0.12, "ionisation_energy_eV": 10.03, "electron_affinity_eV": 3.66, "ionisation_energy_hse06_eV": 11.24, "electron_affinity_hse06_eV": 3.28, "gap_at_face_eV": 6.36, "tensile_surface_stress_averaged_over_directions_N_per_m": 0.2, "outer_atoms_move_out_from_slab_middle_A": {"F": 0.05}}, "ground_state": {"method": "r²SCAN", "program": "dft", "energy_above_hull_meV_per_atom": 0, "magnetic_order": "none"}, "notes_on_the_results": {"notes": ["The face is weakly bound and r²SCAN lacks long-range dispersion forces, so its surface energy may be too low.", "The gap is wider than any in our tests, so the band edges may be off by more than in those."]}, "run_times": {"this_property": ["The learned potential PET-OMat, first guess at the structure, which DFT may not use (8 atoms): 12 s on 4 vCPUs (AMD EPYC).", "The learned potential PET-OMat, screening and relaxations of candidate slabs, 3 runs (at most 128 atoms): from 78 s (1 face) to 7.0 min (12 faces) on 16 vCPUs (Intel Xeon), summing to 10 min.", "r²SCAN relaxation in a fixed cell, 6 runs (cell with vacuum): from 16 s (40 atoms, 12 k-points, 5 steps) to 34 s (80 atoms, 9 k-points, 5 steps) on 16 vCPUs (Intel Xeon), summing to 2.5 min.", "r²SCAN single point, 7 runs: from 3 s (8 atoms, 108 k-points) to 16 s (48 atoms, 4 k-points, cell with vacuum) on 4 vCPUs (AMD EPYC), summing to 61 s.", "r²SCAN single point, 5 runs (cell with vacuum): from 7 s (40 atoms, 9 k-points) to 40 s (48 atoms, 12 k-points) on 16 vCPUs, summing to 2.2 min.", "r²SCAN single point with band energies, 3 runs (cell with vacuum): from 34 s (80 atoms, 12 k-points, bands at 16 k-points) to 99 s (40 atoms, 20 k-points, bands at 29 k-points) on 16 vCPUs, summing to 2.9 min.", "r²SCAN single point with band energies, 2 runs (8 atoms, bands at 1 k-point): 3 s (54 k-points) and 3 s (80 k-points) on 4 vCPUs (AMD EPYC).", "HSE06 single point, 4 runs: from 7 s (8 atoms, 54 k-points) to 42 s (40 atoms, 4 k-points, cell with vacuum) on 16 vCPUs, summing to 88 s.", "Together these used 5.2 vCPU-hours.", "These runs were for 3 cuts of its faces together."]}}